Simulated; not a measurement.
{"formula": "CaRuF6", "space_group": "C2/m", "property": "effective masses", "method": {"name": "r²SCAN+rVV10 without spin–orbit coupling or phonons, as the bare bands' conductivity masses, averaged over each edge's carriers at 300 K", "program": "The DFT code and BoltzTraP2 26.3.1"}, "notes": ["A carrier's mass is the harmonic mean over directions.", "The distance to the next band is the least at one k-point, among the states within 0.1 eV of the edge.", "The masses are averaged over magnetic domains.", "The moments are held in their order, which a real crystal may have lost at 300 K. Another order, even of nearly the same energy, can halve or double a heavy mass.", "Values are capped at 50 mₑ. A heavier mass is only rough, and the interpolation's noise can make it far too light.", "The remaining notes are on the crystal's structure and ground state.", "Without a U, the gap in r²SCAN+rVV10 of a compound with moments on an open d shell can be several times too narrow.", "r²SCAN+rVV10 can choose the wrong magnetic order, or give one to a crystal that really has none."], "caution": "Some of these results are doubtful; see the notes after them.", "values": {"electron_mass_mₑ": "over 50", "electron_masses_by_direction_mₑ": {"at 14° from [10−1]": "over 50", "along b": "over 50", "at 18° from [101]": "over 50"}, "electron_mass_within_layers_mₑ": "over 50", "electron_density_of_states_mass_mₑ": 28, "effective_density_of_conduction_states_at_300_K_per_cm3": 3.7e+21, "distance_to_the_next_conduction_band_of_its_spin_eV": 0.03, "hole_mass_mₑ": 18, "hole_masses_by_direction_mₑ": {"along [101]": 6.5, "along b": "over 50", "at 4° from [10−1]": "over 50"}, "hole_mass_within_layers_mₑ": 13, "hole_density_of_states_mass_mₑ": 21, "effective_density_of_valence_states_at_300_K_per_cm3": 2.4e+21, "distance_to_the_next_valence_band_of_its_spin_eV": 0.71}, "structure": {"cell": {"a": 5.434, "b": 7.711, "c": 5.111, "beta": 100.85}, "sites": [["Ca", "2a", 0, 0, 0], ["Ru", "2d", 0, 0.5, 0.5], ["F", "4i", 0.2241, 0, 0.6726], ["F", "8j", 0.1718, 0.3359, 0.7616]], "relaxed_in": "r²SCAN+rVV10", "starting_structure": "a calculated one from the Alexandria database"}, "ground_state": {"method": "r²SCAN+rVV10", "program": "dft", "energy_above_hull_meV_per_atom": 23, "magnetic_order": "antiferromagnetic"}, "notes_on_the_results": {"notes": ["Electrons: 59 mₑ at 14° from [10−1], 73 along b and 270 at 18° from [101], with a harmonic mean of 87. Within the layers the mass runs from 59 mₑ at 14° from [10−1] to 270 at 18° from [101], with a harmonic mean of 96. Their density-of-states mass, with all bands and valleys, is 27.9 mₑ. At the edge's own wavevector, the next band of its spin lies 0.10 eV higher. Among the states within 0.1 eV of the edge, that vertical distance falls to about 0.03 eV.", "Holes: 6.54 mₑ along [101], 100 along b and 270 at 4° from [10−1], with a harmonic mean of 18.0. Within the layers the mass runs from 6.54 mₑ along [101] to 270 at 4° from [10−1], with a harmonic mean of 12.8, or 11.6 with the heavier counted as 50. Their density-of-states mass, with all bands and valleys, is 20.9 mₑ. At the edge's own wavevector, the next band of its spin lies 0.72 eV lower. Among the states within 0.1 eV of the edge, that vertical distance falls to about 0.71 eV.", "The gap of these bands, 0.77 eV, is well under HSE06's, 2.63, so their edges may be other states than the real ones, or have other shapes.", "The magnetic cell is twice as large as the crystal's primitive cell. That folds the bands, so the next band can be the same one, brought from another wavevector.", "The remaining notes are on the crystal's structure and ground state.", "The crystal lies 23 meV per atom above another structure of this formula, one built by analogy in space group R-3.", "The ground state leaves out spin–orbit coupling, which is strong on Ru, and can change or remove the moments, and with them the order and any gap."], "on_the_method": {"known_error": "We have no test on magnets or on bands as narrow as its electrons' and holes', whose masses depend strongly on the functional, and whose real carriers often hop as small polarons."}}, "run_times": {"this_property": ["r²SCAN+rVV10 single point with band energies, 4 runs (16 atoms, 224 k-points, spin-polarised): from 26 s (bands at 136 k-points) to 46 s (bands at 320 k-points) on 16 vCPUs, summing to 2.2 min.", "BoltzTraP2, band interpolation and Boltzmann transport (16 atoms, 6 bands, 404 irreducible k-points): 7 s on 4 vCPUs (AMD EPYC).", "Together these used 35 vCPU-minutes."]}}